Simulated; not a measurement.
{"formula": "BN", "space_group": "P6_3/mmc", "property": "a dopant's or impurity's charge states, levels and formation energy", "of": {"defect": "interstitial Fe"}, "series": ["Guests between the atoms in BN (P6_3/mmc)", "Fe between the atoms in different crystals"], "results": {"r²SCAN+rVV10": {"method": {"name": "r²SCAN+rVV10 supercell at one k-point, searched from several starting structures in PBEsol, corrected for its size, and set against HSE06's band edges, with the energies of the states that are stable or nearly so from a larger supercell of 200 atoms", "program": "VASP 6.6.1 for the supercells and the alignment of the band edges, and our DFT code for the host's permittivities, gap in HSE06 and competing phases, with our own scripts for the search, the relaxations and the size correction", "known_error": "As it's run here, against 10 measured levels of interstitials (all in Si or Ge), this method was 0.08 eV off on average, or 7% of the gap (18% at worst), where guessing mid-gap is 27% off. Any that it didn't find in the gap (2) count as at its edge. That passed our mark. The tests of the method as it's run here weren't blind: the calculation, and our rules for which values count, were refined after results on those cases had been seen, though nothing was fitted to them. Formation energies were checked only for 8 interstitial 3d metals in Si, and were 0.43 eV (16%) from measured ones on average, and mostly too low.", "formation_energies": "They are VASP's, all lowered by 0.04 eV, which is our DFT code's difference from it on single points at a charge of +1, each with its own elements. That is because VASP's PAW files here are lighter."}, "values": {"host_band_gap_in_HSE06_eV": 5.51, "stable_charges": [2, 1, 0, -1], "transition_levels": [{"charges": "+2/+1", "above_valence_band_eV": 0.76, "below_conduction_band_eV": 4.76}, {"charges": "+1/0", "above_valence_band_eV": 2.99, "below_conduction_band_eV": 2.52}, {"charges": "0/-1", "above_valence_band_eV": 5.51, "below_conduction_band_eV": 0.0}], "formation_energy_with_fermi_level_at_valence_band_top_eV": {"+2": 0.1, "+1": 0.86, "0": 3.85, "-1": 9.36, "-2": 15.11}, "formation_energy_with_fermi_level_in_mid_gap_eV": 3.62, "growth_for_these_energies": {"favours_the_defect": "most", "chemical_potentials_from_elements_at_0_K_eV": {"Fe": 0.0}, "in_equilibrium_with": ["elemental Fe"]}, "unpaired_electrons": {"+2": null, "+1": 3, "0": 2, "-1": null}, "capture_of_a_carrier": {"charge_before": 0, "captures": "hole", "zero_phonon_line_eV": 2.99, "relaxation_energy_eV": 0.38, "mean_phonon_energy_meV": 119, "huang_rhys_factor": 3.2, "classical_barrier_to_nonradiative_capture_eV": 4.46, "emission_peak_if_radiative_eV": 2.61, "emission_width_at_300_K_eV": 0.51}}, "bader_charges": {"method": "Bader's partition of r²SCAN+rVV10's density in our DFT code, on VASP's structures and spins, in units of e. They are usually much smaller than formal charges.", "by_the_cell's_charge": {"+2": {"guest": 1.29, "nearest_neighbours": [{"element": "B", "count": 6, "mean_charge": 2.29, "in_the_perfect_crystal": 2.31}, {"element": "N", "count": 6, "mean_charge": -2.27, "in_the_perfect_crystal": -2.31}]}, "+1": {"guest": 0.91, "nearest_neighbours": [{"element": "B", "count": 6, "mean_charge": 2.27, "in_the_perfect_crystal": 2.31}, {"element": "N", "count": 6, "mean_charge": -2.3, "in_the_perfect_crystal": -2.31}]}, "0": {"guest": 0.55, "nearest_neighbours": [{"element": "B", "count": 6, "mean_charge": 2.23, "in_the_perfect_crystal": 2.31}, {"element": "N", "count": 6, "mean_charge": -2.31, "in_the_perfect_crystal": -2.31}]}, "−1": {"guest": 0.35, "nearest_neighbours": [{"element": "B", "count": 4, "mean_charge": 2.1, "in_the_perfect_crystal": 2.31}, {"element": "N", "count": 5, "mean_charge": -2.3, "in_the_perfect_crystal": -2.31}]}}}, "second_code": {"method": "Our DFT code repeated the stable states in r²SCAN+rVV10 as single points on VASP's structures and spins, with its own PAW files and its own energies of the elements. It then searched each for a lower electronic state, with the spin free and the atoms held. The structures, the band edges, any change in a larger supercell and any hydrogen-like estimate are taken from the first calculation, so those aren't checked.", "levels_above_valence_band": {"(+2/+1)": {"VASP_eV": 0.76, "dft_eV": 0.77, "difference_as_percent_of_the_gap": 0.3}, "(+1/0)": {"VASP_eV": 2.99, "dft_eV": 2.97, "difference_as_percent_of_the_gap": -0.4}, "(0/−1)": {"VASP_eV": 5.51, "dft_eV": 5.53, "difference_as_percent_of_the_gap": 0.3}}, "formation_energy_from_the_elements_in_mid_gap": {"VASP_eV": 3.66, "dft_eV": 3.62, "difference_as_percent": -1.1}, "search_by_charge": {"+2": "It found no state more than 0.05 eV lower.", "+1": "It found no state more than 0.05 eV lower.", "0": "It found no state more than 0.05 eV lower.", "−1": "It found no state more than 0.05 eV lower."}}}, "HSE06": {"method": {"name": "HSE06 supercell at one k-point, with the atoms relaxed from where r²SCAN+rVV10 left them after a search in PBEsol, and also from where the other hybrid did, and corrected for its size, with r²SCAN+rVV10's changes of energy in a larger supercell of 200 atoms", "program": "Our DFT code, after the semilocal runs in VASP 6.6.1, with our own scripts for the search, the relaxations and the size correction", "known_error": "As it's run here, against 9 measured levels of interstitials (all in Si or Ge), this method was 0.13 eV off on average, or 12% of the gap (28% at worst), where guessing mid-gap is 26% off. Any that it didn't find in the gap (2) count as at its edge. That missed our pass mark, since it lacked over a fifth of the levels. It gave no value for 1 more. The tests of the method as it's run here weren't blind: the calculation, and our rules for which values count, were refined after results on those cases had been seen, though nothing was fitted to them."}, "values": {"host_band_gap_eV": 5.51, "stable_charges": [2, 1, 0], "transition_levels": [{"charges": "+2/+1", "above_valence_band_eV": 0.93, "below_conduction_band_eV": 4.58}, {"charges": "+1/0", "above_valence_band_eV": 3.37, "below_conduction_band_eV": 2.14}], "capture_of_a_carrier": {"charge_before": 0, "captures": "hole", "zero_phonon_line_eV": 3.37, "relaxation_energy_eV": 0.41, "mean_phonon_energy_meV": 124, "huang_rhys_factor": 3.3, "classical_barrier_to_nonradiative_capture_eV": 5.33, "emission_peak_if_radiative_eV": 2.96, "emission_width_at_300_K_eV": 0.54}}}, "DD-RSH-CAM": {"method": {"name": "DD-RSH-CAM supercell at one k-point, with the atoms relaxed from where r²SCAN+rVV10 left them after a search in PBEsol, and also from where the other hybrid did, and corrected for its size, with r²SCAN+rVV10's changes of energy in a larger supercell of 200 atoms", "program": "Our DFT code, after the semilocal runs in VASP 6.6.1, with our own scripts for the search, the relaxations and the size correction", "known_error": "As it's run here, against 9 measured levels of interstitials (all in Si or Ge), this method was 0.23 eV off on average, or 20% of the gap (54% at worst), and mostly too high, where guessing mid-gap is 26% off. Any that it didn't find in the gap (2) count as at its edge. That missed our pass mark, since it lacked over a fifth of the levels. It gave no value for 1 more. The tests of the method as it's run here weren't blind: the calculation, and our rules for which values count, were refined after results on those cases had been seen, though nothing was fitted to them."}, "values": {"host_band_gap_eV": 6.73, "stable_charges": [2, 1, 0, -1], "transition_levels": [{"charges": "+2/+1", "above_valence_band_eV": 2.49, "below_conduction_band_eV": 4.24}, {"charges": "+1/0", "above_valence_band_eV": 4.97, "below_conduction_band_eV": 1.76}, {"charges": "0/-1", "above_valence_band_eV": 6.51, "below_conduction_band_eV": 0.22}], "capture_of_a_carrier": {"charge_before": 2, "captures": "electron", "zero_phonon_line_eV": 4.24, "relaxation_energy_eV": 0.49, "mean_phonon_energy_meV": 126, "huang_rhys_factor": 3.9, "classical_barrier_to_nonradiative_capture_eV": 7.1, "emission_peak_if_radiative_eV": 3.75, "emission_width_at_300_K_eV": 0.59}}}}, "agreement": "The functionals r²SCAN+rVV10, HSE06 and DD-RSH-CAM agree that this defect can turn positive (a donor level), but not on whether it can also turn negative (an acceptor level): in r²SCAN+rVV10 and DD-RSH-CAM it is stable at a charge of +2, +1, 0 and −1; in HSE06 at +2, +1 and 0. A level counts here however deep it is, and needn't dope the crystal. Of the levels that can be compared, (+2/+1) differs most: r²SCAN+rVV10, HSE06 and DD-RSH-CAM put it 14%, 17% and 37% of the way up their gaps, and differ by 23% of the gap. These results aren't independent: the hybrids start from r²SCAN+rVV10's structures and spins, or from each other's, and try no other charge, and r²SCAN+rVV10 takes HSE06's band edges.", "formation_energy_from_the_elements_in_mid_gap": {"about": "The guest comes from its element at 0 K, and any atom that it replaces returns to its own, so no compound limits their chemical potentials. The Fermi level is in the middle of HSE06's gap, and each method has its own lowest charge there. The elements have r²SCAN's structures and magnetic orders in each method, but for weak moments and moves worth under 0.05 eV, and any change that r²SCAN found in a larger supercell is added in each. Unless it's noted otherwise, the r²SCAN and rev-vdW-DF2 values are VASP's, shifted by our DFT code's difference from it on single points in r²SCAN. The HSE06 value comes from the same code and supercells as its levels, with no dispersion forces. The rev-vdW-DF2 value comes from single points in VASP on r²SCAN's structures and spins, at each charge within 0.5 eV of the lowest in r²SCAN. HSE06's and rev-vdW-DF2's formation energies haven't been checked against measurements. The charge in mid-gap is +1 in r²SCAN+rVV10, +1 in HSE06, 0 in rev-vdW-DF2. HSE06's value rests on elemental Fe, and a hybrid is poorly suited to a magnetic metal.", "r²SCAN+rVV10": {"program": "VASP, shifted towards our DFT code", "charge": 1, "energy_eV": 3.62}, "HSE06": {"program": "our DFT code", "charge": 1, "energy_eV": 3.09, "by_charge_with_fermi_level_at_valence_band_top_eV": {"+2": -0.6, "+1": 0.33, "0": 3.7}}, "rev-vdW-DF2": {"program": "VASP, shifted towards our DFT code", "charge": 0, "energy_eV": 3.68}, "agreement": {"on_the_sign": "they agree", "spread_eV": 0.59, "spread_as_percent_of_the_mean_size": 17}}, "explaining_quantities": {"about": "These are for the first supercell, and the charges that came out stable, except those whose energy is only an estimate. Each functional relaxes from the last one's structure, and stops once it's predicted to gain under 8 meV more (16 in r²SCAN, after its first step), so distances may be a few hundredths of an Å off its own minimum, or still the last one's. One k-point can split bonds that should be equal, by as much as 6% for a soft centre in a narrow gap, and so a splitting of that size doesn't show a real distortion. A guest's move off its site may be false too. Orbitals are Kohn–Sham ones at the supercell's one k-point, which misses the band edges, and count from that functional's own valence-band top with no correction for the cell's charge, so they aren't transition levels. The nearest atoms needn't all be bonded.", "host_band_edges_on_r²SCAN+rVV10's_structure_with_the_mean_potentials_aligned": {"r²SCAN+rVV10": {"valence_band_top_eV": 0.0, "conduction_band_bottom_eV": 4.76}, "HSE06": {"valence_band_top_eV": -0.55, "conduction_band_bottom_eV": 4.96}}, "host_static_permittivity_in_r²SCAN_principal_values": [3.2, 6.3, 6.3], "r²SCAN+rVV10": {"moments_and_shares": "within VASP's atomic spheres", "by_charge": {"+2": {"is_settled": false, "nearest_atoms_Å": {"N": [2.23, 2.23, 2.26, 2.26, 2.27, 2.27], "B": [2.37, 2.37, 2.37, 2.37, 2.39, 2.39]}, "largest_move_of_a_host_atom_Å": 0.24, "the_cell's_moment_μB": 4, "moment_on_the_guest_μB": 3.5, "highest_filled_orbital": {"eV": -0.15, "percent_on_the_guest": 82}, "lowest_empty_orbital": {"eV": 1.01, "percent_on_the_guest": 95}}, "+1": {"nearest_atoms_Å": {"N": [2.28, 2.28, 2.28, 2.28, 2.28, 2.28], "B": [2.31, 2.31, 2.31, 2.31, 2.31, 2.31]}, "largest_move_of_a_host_atom_Å": 0.15, "the_cell's_moment_μB": 3, "moment_on_the_guest_μB": 2.88, "highest_filled_orbital": {"eV": 1.39, "percent_on_the_guest": 85}, "lowest_empty_orbital": {"eV": 2.78, "percent_on_the_guest": 95}}, "0": {"nearest_atoms_Å": {"B": [2.25, 2.25, 2.25, 2.25, 2.25, 2.25], "N": [2.27, 2.27, 2.27, 2.27, 2.28, 2.28]}, "largest_move_of_a_host_atom_Å": 0.13, "the_cell's_moment_μB": 2, "moment_on_the_guest_μB": 2.07, "highest_filled_orbital": {"eV": 2.85, "percent_on_the_guest": 96}, "lowest_empty_orbital": {"eV": 5.01, "percent_on_the_guest": 8}}, "-1": {"is_settled": false, "nearest_atoms_Å": {"B": [2.01, 2.06, 2.06, 2.43, 2.49], "N": [2.06, 2.24, 2.27, 2.36, 2.38]}, "largest_move_of_a_host_atom_Å": 0.29, "the_cell's_moment_μB": 1, "moment_on_the_guest_μB": 1.6, "highest_filled_orbital": {"eV": 3.96, "percent_on_the_guest": 62}, "lowest_empty_orbital": {"eV": 4.94, "percent_on_the_guest": 45}}}}, "HSE06": {"moments_and_shares": "Hirshfeld's and Voronoi's, in our DFT code", "by_charge": {"+2": {"nearest_atoms_Å": {"N": [2.24, 2.24, 2.26, 2.26, 2.26, 2.26], "B": [2.36, 2.36, 2.36, 2.36, 2.38, 2.38]}, "largest_move_of_a_host_atom_Å": 0.22, "the_cell's_moment_μB": 4, "moment_on_the_guest_μB": 3.54, "highest_filled_orbital": {"eV": -0.19, "percent_on_the_guest": 1}, "lowest_empty_orbital": {"eV": 2.72, "percent_on_the_guest": 75}}, "+1": {"no_atom_moved_in_this_functional": true, "nearest_atoms_Å": {"N": [2.28, 2.28, 2.28, 2.28, 2.28, 2.28], "B": [2.31, 2.31, 2.31, 2.31, 2.31, 2.31]}, "largest_move_of_a_host_atom_Å": 0.15, "the_cell's_moment_μB": 3, "moment_on_the_guest_μB": 2.83, "highest_filled_orbital": {"eV": 1.18, "percent_on_the_guest": 73}, "lowest_empty_orbital": {"eV": 4.72, "percent_on_the_guest": 68}}, "0": {"nearest_atoms_Å": {"B": [2.23, 2.23, 2.24, 2.24, 2.24, 2.24], "N": [2.26, 2.26, 2.26, 2.26, 2.26, 2.26]}, "largest_move_of_a_host_atom_Å": 0.11, "the_cell's_moment_μB": 2, "moment_on_the_guest_μB": 2.07, "highest_filled_orbital": {"eV": 2.58, "percent_on_the_guest": 61}, "lowest_empty_orbital": {"eV": 5.8, "percent_on_the_guest": 3}}}}, "DD-RSH-CAM": {"moments_and_shares": "Hirshfeld's and Voronoi's, in our DFT code", "by_charge": {"+2": {"nearest_atoms_Å": {"N": [2.24, 2.24, 2.26, 2.26, 2.27, 2.27], "B": [2.37, 2.37, 2.38, 2.38, 2.38, 2.39]}, "largest_move_of_a_host_atom_Å": 0.24, "the_cell's_moment_μB": 4, "moment_on_the_guest_μB": 3.67, "highest_filled_orbital": {"eV": -0.2, "percent_on_the_guest": 0}, "lowest_empty_orbital": {"eV": 5.12, "percent_on_the_guest": 48}}, "+1": {"nearest_atoms_Å": {"N": [2.28, 2.28, 2.28, 2.28, 2.28, 2.28], "B": [2.32, 2.32, 2.32, 2.32, 2.32, 2.32]}, "largest_move_of_a_host_atom_Å": 0.17, "the_cell's_moment_μB": 3, "moment_on_the_guest_μB": 2.95, "highest_filled_orbital": {"eV": 1.42, "percent_on_the_guest": 74}, "lowest_empty_orbital": {"eV": 6.8, "percent_on_the_guest": 23}}, "0": {"nearest_atoms_Å": {"B": [2.25, 2.25, 2.25, 2.25, 2.25, 2.25], "N": [2.26, 2.26, 2.26, 2.26, 2.26, 2.26]}, "largest_move_of_a_host_atom_Å": 0.1, "the_cell's_moment_μB": 2, "moment_on_the_guest_μB": 2.54, "highest_filled_orbital": {"eV": 3.68, "percent_on_the_guest": 47}, "lowest_empty_orbital": {"eV": 6.96, "percent_on_the_guest": 4}}, "-1": {"nearest_atoms_Å": {"B": [2.11, 2.13, 2.13, 2.32, 2.42, 2.43], "N": [2.27, 2.27, 2.32, 2.36, 2.37, 2.39]}, "largest_move_of_a_host_atom_Å": 0.33, "the_cell's_moment_μB": 1, "moment_on_the_guest_μB": 2.54, "highest_filled_orbital": {"eV": 4.94, "percent_on_the_guest": 15}, "lowest_empty_orbital": {"eV": 7.04, "percent_on_the_guest": 3}}}}}, "structure": {"host": {"relaxed_in": "r²SCAN+rVV10", "relaxed_by": "our DFT code", "cell": {"a": 2.501, "c": 6.529}, "sites": [["B", "2c", "1/3", "2/3", 0.25], ["N", "2d", "1/3", "2/3", 0.75]], "starting_structure": "a measured one from the Crystallography Open Database"}, "defect_in_r²SCAN+rVV10": {"supercell_vectors_Å": [[3.751, -6.497, 6.529], [-7.502, 0.0, 6.529], [-5.001, -8.662, 0.0]], "the_16_nearest_atoms_from_the_guest_by_charge_Å": {"+2, not settled": [["N", 0.0, 1.43, -1.72], ["N", 0.0, -1.43, 1.72], ["N", -1.25, -0.72, -1.75], ["N", 1.25, 0.72, 1.75], ["N", -1.24, 0.72, 1.75], ["N", 1.24, -0.72, -1.75], ["B", 0.0, 1.48, 1.84], ["B", 0.0, -1.48, -1.84], ["B", -1.29, -0.74, 1.85], ["B", 1.29, 0.74, -1.85], ["B", 1.29, -0.74, 1.86], ["B", -1.29, 0.74, -1.86], ["B", 0.0, -2.91, 1.66], ["B", 0.0, 2.91, -1.66], ["B", -2.52, 1.46, 1.68], ["B", 2.52, -1.46, -1.68]], "+1": [["N", 0.0, 1.45, -1.76], ["N", 1.25, -0.72, -1.76], ["N", 0.0, -1.45, 1.75], ["N", -1.25, 0.72, 1.76], ["N", -1.25, -0.72, -1.76], ["N", 1.25, 0.72, 1.76], ["B", -1.27, -0.74, 1.78], ["B", 1.27, 0.74, -1.78], ["B", 0.0, 1.47, 1.78], ["B", -1.28, 0.74, -1.78], ["B", 0.0, -1.47, -1.78], ["B", 1.28, -0.74, 1.78], ["B", 0.0, -2.91, 1.68], ["B", 0.0, 2.91, -1.68], ["B", -2.52, 1.45, 1.68], ["B", 2.52, -1.45, -1.68]], "0": [["B", 0.0, 1.46, 1.71], ["B", 0.0, -1.46, -1.71], ["B", -1.26, -0.73, 1.71], ["B", 1.26, 0.73, -1.71], ["B", 1.27, -0.73, 1.71], ["B", -1.27, 0.73, -1.71], ["N", -1.25, -0.72, -1.75], ["N", 1.25, 0.72, 1.75], ["N", 1.25, -0.72, -1.76], ["N", -1.25, 0.72, 1.76], ["N", 0.0, 1.45, -1.76], ["N", 0.0, -1.45, 1.76], ["B", -2.51, 1.45, 1.67], ["B", -2.51, -1.45, -1.67], ["B", 0.0, 2.9, -1.67], ["B", 2.51, -1.45, -1.67]], "-1, not settled": [["B", -0.93, -0.52, 1.71], ["B", 0.35, -1.24, -1.6], ["N", -0.9, -0.5, -1.79], ["B", -0.91, 0.96, -1.58], ["N", 0.37, -1.2, 1.86], ["N", -0.88, 0.95, 1.87], ["N", 1.61, -0.5, -1.64], ["N", 0.36, 1.68, -1.64], ["B", 1.62, 0.95, -1.55], ["B", 1.62, -0.47, 1.83], ["B", 0.38, 1.67, 1.86], ["N", 1.64, 0.97, 2.04], ["B", -2.14, -1.21, -1.57], ["N", -2.18, -1.24, 1.88], ["N", 0.36, -2.7, -1.64], ["N", -2.17, 1.69, -1.61]]}}}, "notes": {"on all the methods": ["Charges from +4 to −2 were calculated, in a supercell of 96 atoms whose images lie 9.9 Å apart. There, at one mean-value k-point, away from Γ, VASP relaxed 60 defect structures with PBEsol, and then, with r²SCAN+rVV10, the best at each charge that the defect held. A relaxation stops, often at its first step in the second functional, once it is predicted to gain under 4 meV more in the first or 8 meV in the second (16 after its first step), and that gain is counted. One that runs out of steps may have up to 50 meV left. The size correction (after Kumagai and Oba) uses a static permittivity of 3.2 to 6.3 by axis. Of the structures in PBEsol, 28 began from random places, at charges of +2, +1, 0, −1 and −2. Where PBEsol left other forms near the best there, the lowest few were relaxed in r²SCAN+rVV10 too. Last, seven in PBEsol began from the best structure of a nearby charge. That stage found no clearly lower state that is counted. Since the first supercell's size can decide between close structures, one more of them, at a charge of −1, was relaxed in r²SCAN+rVV10 in a larger one too. No clearly lower state came of that.", "Only its likeliest places and some random ones were calculated, so a lower one may have been missed.", "A guest that takes a host atom's site, and leaves that atom between the others, can count as this defect too, but the search often misses such forms. The values aren't compared with those of the two as separate defects, which may cost less.", "Only the nearest neighbours are listed, so longer bonds may be left out.", "Every value leaves out spin–orbit coupling, which in r²SCAN+rVV10 hardly changes the host's gap.", "The host was relaxed with its symmetry kept. On a coarser k-mesh that both codes took, VASP's gap with the supercell's PAW files differs from our DFT code's in HSE06 by −0.008 eV (−0.1%), and in DD-RSH-CAM by −0.008 eV (−0.1%).", "DD-RSH-CAM's share of exact exchange comes from the electronic permittivity in r²SCAN, and wasn't made self-consistent. Fitted to the screening in the random-phase approximation on r²SCAN's bands, its inverse range is 1.42 Å⁻¹.", "The search can still miss a lower structure. In 91 settled defects of a random sample, twelve further random starting structures at each charge that they held lowered the least energy at some Fermi level by over 0.1 eV in 11, in r²SCAN's first supercell. The median of those falls was 0.4 eV (17% of the gap), and the largest 1.9 eV. Counting unstable charges too, 27 of 424 states fell by over 0.1 eV. This record's values include no such further random structures.", "To scale any error here, 0.1 eV is 1.8% of this crystal's gap in HSE06. The tests and other runs of ours that the methods' notes cite mostly used earlier builds of the programs."], "on r²SCAN+rVV10": ["Aligned by the mean electrostatic potential, HSE06's valence-band top lies 0.55 eV below r²SCAN+rVV10's, and its conduction-band bottom 0.21 eV above r²SCAN+rVV10's, whose gap is 4.76 eV with the supercell's settings. Unless it is said below, a deep level stays put while those edges move, so its depth changes by that edge's shift.", "With r²SCAN+rVV10, VASP also relaxed the states that are stable or nearly so in a larger supercell, of 200 atoms whose images lie 12.5 Å apart, and corrected them likewise. That changed their energies by +0.01 eV at +2, −0.03 eV at +1, −0.05 eV at 0, −0.05 eV at −1 and −0.10 eV at −2. The results include those changes, while the structures and the relaxation that follows a capture are the first cell's. Any other charge takes the change of the nearest one that was repeated. Counting from the valence-band top, the first cell alone gave (+2/+1) at 0.80 eV; (+1/0) at 3.01 eV; (0/−1) at 5.51 eV.", "At a charge of +2, with four unpaired electrons and 90% of the atoms' spin on one Fe, it has 6 N at 2.23 to 2.27 Å and 6 B at 2.37 Å. At a charge of +1, with three unpaired electrons and 93% of the atoms' spin on one Fe, it has 6 N at 2.28 Å and 6 B at 2.31 Å. At a charge of 0, with two unpaired electrons and 88% of the atoms' spin on one Fe, it has 6 B at 2.25 Å and 6 N at 2.28 Å. At a charge of −1, with one unpaired electron and 79% of the atoms' spin on one Fe, it has 4 B at 2.01 to 2.43 Å and 5 N at 2.06 to 2.38 Å.", "At a charge of 0 the defect can capture a hole from the valence-band top, which frees 2.99 eV. The atoms then move, by 0.7 amu^½ Å in mass-weighted distance, and give 0.38 eV to phonons, so the emission peaks at 2.61 eV. Of that relaxation, 0.13 eV is the correction for the cell's size, mostly for the ions' polarisation beyond it. The motion and its forces are only those within the cell. By the forces that set off that motion, the phonons' mean energy is 119 meV, and so the Huang–Rhys factor is 3.2. That makes the band 0.50 eV wide at half its height in the cold, and 0.51 eV at 300 K. The two states' parabolas cross 4.5 eV up, which is the classical barrier to capture without light. Any error in HSE06's gap passes into these energies. Stiff modes rule the phonons' mean energy, so the Huang–Rhys factor is a lower bound. This isn't the light of a transition within Fe's own d or f shells, which wasn't calculated. In our tests of an earlier version of this method in GaN, emission peaks were 0.15 to 0.9 eV too low, or 4 to 26% of its gap.", "Each layer's mean position in its plane was held, since in a supercell one defect can make whole layers slide, as it couldn't in a large crystal. Where Fe has a partly filled d or f shell, its levels are less sure, since r²SCAN misplaces such a shell. The spin isn't settled, since in the first supercell, with no unpaired electrons the charge of +2 lies only about 0.10 eV higher than with four; and with three unpaired electrons the charge of −1 lies only about 0.14 eV higher than with one.", "At a charge of −2, where it isn't stable, the last carriers may be the band's own, which only so small a cell holds near the defect. The size correction reaches 1.9 eV in the first supercell, so the energy at a charge of +2 is less sure. The level (0/−1) lies inside r²SCAN's own conduction band, and would leave the gap if it moved with that edge to HSE06's. The level (0/−1) lies so near the conduction-band bottom that the charge −1 may not be stable. HSE06 often makes so wide a gap too narrow, by a few tenths of an eV or, in the widest, by over 2 eV, so levels may lie further from one edge or both than is given, and one just inside the true gap may be missed. The edges' error also passes into the formation energies of charged states, and of those with a shallow or localised carrier.", "The chemical potentials rest on energies at 0 K in r²SCAN+rVV10, by our DFT code, of the elements, the host and any competing phases, each relaxed within its symmetry and searched for lower magnetic states in small cells. Those phases were picked from lists of known and predicted crystals by earlier calculations and learned potentials' estimates, so one may have been missed. Unmeasured cells that seem to be only the host with a little of the guest weren't counted."], "on HSE06": ["Our DFT code then relaxed the perfect cell and ten of the defect's structures in HSE06, on the same lattice but without dispersion forces. The perfect cell's atoms hardly moved. The valence-band top is the perfect cell's highest level, moved by HSE06's step from its k-point to the true top, and the gap of 5.5 eV is HSE06's by our DFT code.", "At each structure's end our DFT code searched for a lower electronic state, with the net spin free. The atoms were held in that search, so it can miss a state that is lower only once they have moved. For the states that count it found none more than 0.03 eV lower.", "At a charge of −1 the defect was also relaxed from the structure and spin that it has in DD-RSH-CAM, which gave no clearly lower state that it holds tightly. At a charge of −2 the defect was also relaxed from the structure and spin that it has in DD-RSH-CAM, which gave the state that counts, whose gain on relaxing is from there.", "With r²SCAN+rVV10, VASP also relaxed the states that are stable or nearly so in a larger supercell, of 200 atoms whose images lie 12.5 Å apart, and corrected them likewise. That changed their energies by +0.01 eV at +2, −0.03 eV at +1, −0.05 eV at 0, −0.05 eV at −1 and −0.10 eV at −2. HSE06 wasn't run in that cell, and its energies at those charges are given the same changes. Any other charge takes the change of the nearest one that was repeated.", "As the Fermi level rises through the gap, the defect's charge goes from +2 to +1, then 0. (+2/+1) lies 0.93 eV above the valence-band top and 4.58 eV below the conduction-band bottom. (+1/0) lies 3.37 eV above the valence-band top and 2.14 eV below the conduction-band bottom. No negative state was found to be stable in the gap (though the crossing (0/−1) lies only 0.31 eV inside the conduction band).", "Counting from the valence-band top, the study from r²SCAN+rVV10's energies, in the same gap, has (+2/+1) at 0.76 eV; (+1/0) at 2.99 eV; (0/−1) at 5.51 eV.", "At a charge of +2, with four unpaired electrons and 89% of the atoms' spin on one Fe, it has 6 N at 2.24 to 2.26 Å and 6 B at 2.37 Å. At a charge of +1, with three unpaired electrons and 93% of the atoms' spin on one Fe, it has 6 N at 2.28 Å and 6 B at 2.31 Å. At a charge of 0, with two unpaired electrons and 87% of the atoms' spin on one Fe, it has 6 B at 2.24 Å and 6 N at 2.26 Å.", "The defect's own relaxation in HSE06 gained 0.01 eV at +2, 0.00 eV at +1, 0.01 eV at 0, 0.06 eV at −1 and 0.27 eV at −2.", "At a charge of 0 the defect can capture a hole from the valence-band top, which frees 3.37 eV. The atoms then move, by 0.9 amu^½ Å in mass-weighted distance, and give 0.41 eV to phonons, so the emission peaks at 2.96 eV. Of that relaxation, 0.14 eV is the correction for the cell's size, mostly for the ions' polarisation beyond it. The motion and its forces are only those within the cell. By the forces that set off that motion, the phonons' mean energy is 124 meV, and so the Huang–Rhys factor is 3.3. That makes the band 0.53 eV wide at half its height in the cold, and 0.54 eV at 300 K. The two states' parabolas cross 5.3 eV up, which is the classical barrier to capture without light. Any error in HSE06's gap passes into these energies. Stiff modes rule the phonons' mean energy, so the Huang–Rhys factor is a lower bound. This isn't the light of a transition within Fe's own d or f shells, which wasn't calculated. This hybrid's light, as it's calculated here, wasn't checked against measurement.", "Each layer's mean position in its plane was held, since in a supercell one defect can make whole layers slide, as it couldn't in a large crystal. Where Fe has a partly filled d or f shell, its levels are less sure, since its starting structures and spins come from semilocal functionals, and a hybrid too can misplace such a shell.", "HSE06 often makes so wide a gap too narrow, by a few tenths of an eV or, in the widest, by over 2 eV, so levels may lie further from one edge or both than is given, and one just inside the true gap may be missed."], "on DD-RSH-CAM": ["Our DFT code then relaxed the perfect cell and nine of the defect's structures in DD-RSH-CAM, on the same lattice but without dispersion forces. The perfect cell's atoms hardly moved. The valence-band top is the perfect cell's highest level, moved by DD-RSH-CAM's step from its k-point to the true top, and the gap of 6.7 eV is DD-RSH-CAM's by our DFT code. DD-RSH-CAM's share of exact exchange falls from 100% at short range to 26% at long range, which is the inverse of the crystal's electronic permittivity, and is half way between at 0.3 Å.", "At each structure's end our DFT code searched for a lower electronic state, with the net spin free. The atoms were held in that search, so it can miss a state that is lower only once they have moved. At a charge of −2 the state that counts is that search's, with opposed moments and no net spin, and lies 2.03 eV below the state with no net spin from which the search began, which is part of its gain on relaxing.", "At a charge of −1 the defect was also relaxed from the structure and spin that it has in HSE06, which gave no clearly lower state that it holds tightly.", "With r²SCAN+rVV10, VASP also relaxed the states that are stable or nearly so in a larger supercell, of 200 atoms whose images lie 12.5 Å apart, and corrected them likewise. That changed their energies by +0.01 eV at +2, −0.03 eV at +1, −0.05 eV at 0, −0.05 eV at −1 and −0.10 eV at −2. DD-RSH-CAM wasn't run in that cell, and its energies at those charges are given the same changes. Any other charge takes the change of the nearest one that was repeated.", "As the Fermi level rises through the gap, the defect's charge goes from +2 to +1, then 0, then −1. (+2/+1) lies 2.49 eV above the valence-band top and 4.24 eV below the conduction-band bottom. (+1/0) lies 4.97 eV above the valence-band top and 1.76 eV below the conduction-band bottom. (0/−1) lies 6.51 eV above the valence-band top and 0.22 eV below the conduction-band bottom.", "Counting from the valence-band top, the study from r²SCAN+rVV10's energies, in HSE06's gap of 5.5 eV, has (+2/+1) at 0.76 eV; (+1/0) at 2.99 eV; (0/−1) at 5.51 eV. That puts (+2/+1) 4.76 eV, (+1/0) 2.52 eV and (0/−1) 0.00 eV below HSE06's conduction-band bottom.", "At a charge of +2, with four unpaired electrons and 92% of the atoms' spin on one Fe, it has 6 N at 2.26 Å and 6 B at 2.38 Å. At a charge of +1, with three unpaired electrons and 94% of the atoms' spin on one Fe, it has 6 N at 2.28 Å and 6 B at 2.32 Å. At a charge of 0, with two unpaired electrons and 81% of the atoms' spin on one Fe, it has 6 B at 2.25 Å and 6 N at 2.26 Å. At a charge of −1, with one unpaired electron and 62% of the atoms' spin on one Fe, it has 6 B at 2.11 to 2.43 Å and 6 N at 2.27 to 2.39 Å.", "The defect's own relaxation in DD-RSH-CAM gained 0.01 eV at +2, 0.01 eV at +1, 0.02 eV at 0, 0.40 eV at −1 and 2.36 eV at −2.", "At a charge of +2 the defect can capture an electron from the conduction-band bottom, which frees 4.24 eV. The atoms then move, by 0.8 amu^½ Å in mass-weighted distance, and give 0.49 eV to phonons, so the emission peaks at 3.75 eV. Of that relaxation, 0.13 eV is the correction for the cell's size, mostly for the ions' polarisation beyond it. The motion and its forces are only those within the cell. By the forces that set off that motion, the phonons' mean energy is 126 meV, and so the Huang–Rhys factor is 3.9. That makes the band 0.59 eV wide at half its height in the cold, and 0.59 eV at 300 K. The two states' parabolas cross 7.1 eV up, which is the classical barrier to capture without light. Any error in DD-RSH-CAM's gap passes into these energies. Stiff modes rule the phonons' mean energy, so the Huang–Rhys factor is a lower bound. This isn't the light of a transition within Fe's own d or f shells, which wasn't calculated. This hybrid's light, as it's calculated here, wasn't checked against measurement.", "Each layer's mean position in its plane was held, since in a supercell one defect can make whole layers slide, as it couldn't in a large crystal. Where Fe has a partly filled d or f shell, its levels are less sure, since its starting structures and spins come from semilocal functionals, and a hybrid too can misplace such a shell."]}, "run_times": ["HSE06 single point, with a search for lower states, in our DFT code (96 atoms): 127 s on 8 vCPUs (AMD EPYC).", "HSE06 relaxation, with a search for lower states, in our DFT code (96 atoms): 59 s on 8 vCPUs (AMD EPYC).", "HSE06 band edges of the host in our DFT code (4 atoms): 4 s on 16 vCPUs (AMD EPYC).", "HSE06 relaxation, with a search for lower states, in our DFT code, 10 runs (97 atoms): 16 to 54 s each on one H200.", "DD-RSH-CAM single point, with a search for lower states, in our DFT code (96 atoms): 214 s on 8 vCPUs (AMD EPYC).", "DD-RSH-CAM relaxation, with a search for lower states, in our DFT code (96 atoms): 92 s on 8 vCPUs (AMD EPYC).", "DD-RSH-CAM band edges of the host in our DFT code (4 atoms): 5 s on 16 vCPUs (AMD EPYC).", "DD-RSH-CAM relaxation, with a search for lower states, in our DFT code, 9 runs (97 atoms): 32 to 86 s each on one H200.", "HSE06 single point, with a search for lower states, in our DFT code (97 atoms): 13 s on one H200.", "DD-RSH-CAM single point, with a search for lower states, in our DFT code (97 atoms): 68 s on one H200.", "HSE06 single point of a reference in our DFT code (1 atoms): 76 s on 8 vCPUs (AMD EPYC).", "r²SCAN+rVV10 single point, with a search for lower states, in our DFT code, 5 runs (96 to 97 atoms): 48 to 189 s each on 8 vCPUs (AMD EPYC, Intel Xeon).", "r²SCAN+rVV10 single point of a reference in our DFT code (1 atoms): 4 s on 8 vCPUs (AMD EPYC)."]}